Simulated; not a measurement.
{"formula": "Mg2TeSe", "space_group": "P4/mmm", "property": "effective masses", "method": {"name": "r²SCAN without spin–orbit coupling or phonons, as the bare bands' conductivity masses, averaged over each edge's carriers at 300 K", "program": "The DFT code and BoltzTraP2 26.3.1", "known_error": "In our tests against HSE06 with spin–orbit coupling, r²SCAN's mean masses were 8% off for the electrons of 12 semiconductors and 13% off for the holes of nine, which were mostly too light."}, "notes": ["A carrier's mass is the harmonic mean over directions.", "The distance to the next band is the least at one k-point, among the states within 0.1 eV of the edge.", "Spin–orbit coupling on its heavy atoms can change the masses markedly.", "Spin–orbit coupling splits a degenerate valence top, and can make the holes' density-of-states mass lighter.", "The remaining notes are on the crystal's structure and ground state.", "The gap in r²SCAN is typically 20 to 30% too narrow, by our tests.", "With spin–orbit coupling a gap in r²SCAN is usually too narrow, so it needn't be nearer the real one than the gap without."], "caution": "The crystal's structure or ground state is in some doubt; see the notes after the results.", "values": {"electron_mass_mₑ": 0.27, "electron_masses_by_direction_mₑ": {"in the ab plane": 0.28, "along c": 0.24}, "electron_density_of_states_mass_mₑ": 0.26, "effective_density_of_conduction_states_at_300_K_per_cm3": 3.4e+18, "conduction_bottom_at": "M", "distance_to_the_next_conduction_band_eV": 0.63, "hole_mass_mₑ": 0.69, "hole_masses_by_direction_mₑ": {"in the ab plane": 0.64, "along c": 0.8}, "hole_density_of_states_mass_mₑ": 2.9, "effective_density_of_valence_states_at_300_K_per_cm3": 1.2e+20, "valence_top_at": "Γ", "distance_to_the_next_valence_band_eV": 0.0}, "structure": {"cell": {"a": 4.057, "c": 5.717}, "sites": [["Mg", "1a", 0, 0, 0], ["Mg", "1d", 0.5, 0.5, 0.5], ["Te", "1b", 0, 0, 0.5], ["Se", "1c", 0.5, 0.5, 0]], "relaxed_in": "r²SCAN", "starting_structure": "a calculated one from the Alexandria database"}, "ground_state": {"method": "r²SCAN", "program": "dft", "energy_above_hull_meV_per_atom": 99, "magnetic_order": "none"}, "notes_on_the_results": {"notes": ["Two bands meet at the valence top, to within 5 meV.", "The remaining notes are on the crystal's structure and ground state.", "Another structure of this formula, one from Alexandria in space group I-42d, lies 84 meV per atom below the crystal."]}, "run_times": {"this_property": ["r²SCAN single point with band energies, 7 runs (4 atoms, 96 k-points): from 5 s (bands at 60 k-points) to 11 s (bands at 320 k-points) on 4 vCPUs (AMD EPYC), summing to 53 s.", "BoltzTraP2, band interpolation and Boltzmann transport (4 atoms, 4 bands, 763 irreducible k-points): 36 s on 4 vCPUs (AMD EPYC).", "Together these used 5.9 vCPU-minutes."]}}